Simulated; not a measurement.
{"formula": "HgGaAlSe2S2", "space_group": "C2", "property": "relaxed structure and formation energy", "method": {"name": "r²SCAN+rVV10", "program": "dft"}, "notes": ["A learned potential took the relaxation's first steps, and DFT finished it. No distortion of lower symmetry was looked for, except any that an order of spins or orbitals brings, so the crystal may be unstable against one.", "The values with spin–orbit coupling rest on a further run, with no atom moved. All the others leave it out.", "The hull is built from a list of measured and predicted phases of these elements, in the same method. Most of those were relaxed by a learned potential and then loosely by DFT, which in a few left the potential's cell as it was.", "Our list of phases has no other structure of this formula, so none was compared.", "The gap in r²SCAN+rVV10 is typically 20 to 30% too narrow, by our tests."], "values": {"formation_energy_eV_per_atom": -0.764, "energy_above_hull_meV_per_atom": 31, "cohesive_energy_eV_per_atom": 3.49, "band_gap_eV": 1.8, "gap_is_direct": true, "least_direct_gap_eV": 1.8, "density_g_per_cm3": 5.16, "volume_Å3_per_atom": 23.89, "magnetic_order": "none", "formation_energy_with_spin_orbit_eV_per_atom": -0.767, "band_gap_with_spin_orbit_eV": 1.76, "least_direct_gap_with_spin_orbit_eV": 1.76, "dimensions_of_bonding": 3, "is_polar": true, "nearest_neighbours_Å": {"Al–S": 2.26, "Ga–S": 2.29, "Al–Se": 2.4, "Hg–S": 2.58}, "neighbours": {"Hg": "2 S at 2.58 Å and 2 Se at 2.64 Å [HgS₂Se₂ tetrahedron, angles 104 to 113°]", "Ga": "2 S at 2.29 Å and 2 Se at 2.41 Å [GaS₂Se₂ tetrahedron, angles 102 to 115°]", "Al": "2 S at 2.26 Å and 2 Se at 2.40 Å [AlS₂Se₂ tetrahedron, angles 104 to 121°]", "Se": "1 Al at 2.40 Å, 1 Ga at 2.41 Å and 1 Hg at 2.64 Å", "S": "1 Al at 2.26 Å, 1 Ga at 2.29 Å (Al–S–Ga 112°) and 1 Hg at 2.58 Å"}, "shortest_distances_of_other_pairs_Å": {"Ga–Al": 3.76, "Hg–Al": 3.82, "Hg–Ga": 3.96}, "lowest_mixture_of_other_formulas": [{"formula": "HgGa2Se4", "space_group": "I-4", "share_of_atoms": 0.333, "formation_energy_eV_per_atom": -0.596, "structure_is_from": "the Materials Project"}, {"formula": "Al2S3", "space_group": "I4_1/amd", "share_of_atoms": 0.238, "formation_energy_eV_per_atom": -1.26, "structure_is_from": "the Materials Project"}, {"formula": "GaAlS3", "space_group": "Pnma", "share_of_atoms": 0.238, "formation_energy_eV_per_atom": -1.041, "structure_is_by_analogy": true}, {"formula": "HgSe", "space_group": "P3_221", "share_of_atoms": 0.191, "formation_energy_eV_per_atom": -0.254, "structure_is_from": "the Materials Project"}], "energy_above_that_mixture_meV_per_atom": 31}, "structure": {"cell": {"a": 7.913, "b": 10.413, "c": 5.618, "beta": 133.74}, "sites": [["Hg", "2a", 0, 0, 0], ["Ga", "2a", 0, 0.5031, 0], ["Al", "2b", 0, 0.7436, 0.5], ["Se", "4c", 0.2194, 0.358, 0.4617], ["S", "4c", 0.2215, 0.6371, 0.9852]], "relaxed_in": "r²SCAN+rVV10", "before_relaxation": {"source": "a calculated one from the Open Quantum Materials Database", "space_group": "C2", "cell": {"a": 8.021, "b": 10.592, "c": 5.698, "beta": 133.55}, "sites": [["Hg", "2a", 0, 0, 0], ["Ga", "2a", 0, 0.5037, 0], ["Al", "2b", 0, 0.7434, 0.5], ["Se", "4c", 0.2213, 0.359, 0.4617], ["S", "4c", 0.2182, 0.6374, 0.9796]]}}, "notes_on_the_results": {"notes": ["Through its 2 Se and 2 S, Hg shares corners with 4 Ga and 4 Al. Through its 2 Se and 2 S, Ga shares corners with 4 Hg and 4 Al. Through its 2 Se and 2 S, Al shares corners with 4 Hg and 4 Ga.", "The formation energy is relative to solid Hg, α-Ga, fcc Al, trigonal Se and orthorhombic S₈.", "The HgSe in the mixture lies 24 meV per atom below its usual form, which is in space group F-43m (COD 9000047).", "No moments survive from a start with parallel spins.", "The band gap is direct, at Γ."], "on_the_method": {"known_error": "On compounds with a large volume per atom in our tests, it missed measured formation enthalpies by 0.06 eV per atom and volumes by 1.7% on average. Its competing phases and elements may have used any of our builds. Put on one zero, their energies agreed within 0.13 meV per atom in nine of ten, but about one magnetic run in fifty ended in another state."}}, "run_times": {"relaxation_and_ground_state": ["The learned potential PET-MAD, first guess at the structure, which DFT may not use (7 atoms): 12 s on 4 vCPUs (AMD EPYC).", "r²SCAN+rVV10 single point, 3 runs (7 atoms): from 9 s (36 k-points) to 27 s (245 k-points) on 4 vCPUs (Intel Xeon), summing to 53 s.", "r²SCAN+rVV10 relaxation (7 atoms, 60 k-points, 7 steps): 26 s on 4 vCPUs (Intel Xeon).", "r²SCAN+rVV10 single point with band energies (7 atoms, 60 k-points, bands at 121 k-points): 8 s on 16 vCPUs (Intel Xeon).", "r²SCAN+rVV10 single point with band energies (7 atoms, 60 k-points, bands at 5 k-points): 11 s on 4 vCPUs (Intel Xeon).", "r²SCAN+rVV10+SOC single point with band energies (7 atoms, 36 k-points, bands at 10 k-points): 4 s on 16 vCPUs (AMD EPYC).", "Together these used 10 vCPU-minutes."]}}